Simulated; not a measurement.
{"formula": "CdGaBr5", "space_group": "C2/c", "property": "spin–orbit splittings at the band edges", "method": {"name": "r²SCAN with spin–orbit coupling", "program": "dft", "known_error": "In our tests on 11 semiconductors with no atom heavier than tellurium, r²SCAN's split-off energies were typically 5% under the measured ones (in Carrier and Wei, arXiv:cond-mat/0403409), while its gaps are usually too narrow, and its spin splittings have had only one test against measurement (Sakano et al., arXiv:1205.3005)."}, "notes": ["The bands, and so the gap, were made self-consistent with spin–orbit coupling, with no atom moved.", "The crystal has an inversion, which with time reversal keeps every level twofold, so no band's spins are split.", "The remaining notes are on the crystal's structure and ground state.", "The gap of a halide in r²SCAN+rVV10 is typically 25 to 35% too narrow, by our tests."], "structure": {"cell": {"a": 10.271, "b": 9.99, "c": 9.99, "beta": 117.84}, "sites": [["Cd", "4a", 0, 0, 0], ["Ga", "4e", 0, 0.4038, 0.25], ["Br", "4e", 0, 0.9078, 0.25], ["Br", "8f", 0.0238, 0.2825, 0.4595], ["Br", "8f", 0.1975, 0.4436, 0.8387]], "relaxed_in": "r²SCAN+rVV10", "starting_structure": "a calculated one from the Alexandria database"}, "values": {"r²SCAN_gap_without_the_coupling_eV": 2.32, "r²SCAN_gap_with_the_coupling_eV": 2.29, "valence_top_at": "Γ", "conduction_bottom_at": "Γ", "valence_spin_splitting_meV": 0, "valence_spin_splitting_coefficient_α_eV_Å": 0, "conduction_spin_splitting_meV": 0, "conduction_spin_splitting_coefficient_α_eV_Å": 0}, "ground_state": {"method": "r²SCAN+rVV10", "program": "dft", "energy_above_hull_meV_per_atom": 73, "magnetic_order": "none"}, "notes_on_the_results": {"notes": ["Without the coupling, neither edge is a threefold level that lies clear of the other bands, so no split-off energy is given."]}, "run_times": {"this_property": ["r²SCAN single point (14 atoms, 30 k-points): 15 s on 4 vCPUs (Intel Xeon).", "r²SCAN single point (14 atoms, 96 k-points): 9 s on 16 vCPUs (Intel Xeon).", "r²SCAN single point with band energies (14 atoms, 30 k-points, bands at 72 k-points): 12 s on 16 vCPUs (Intel Xeon).", "r²SCAN single point with band energies (14 atoms, 30 k-points, bands at 5 k-points): 17 s on 4 vCPUs (Intel Xeon).", "r²SCAN+SOC single point with band energies (14 atoms, 30 k-points, with a search for the band edges over many further k-points): 15 s on 16 vCPUs (AMD EPYC).", "Together these used 12 vCPU-minutes."]}}